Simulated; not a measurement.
{"formula": "LaIr6Ge3Si", "space_group": "P-6m2", "property": "plasma frequency and Fermi velocity", "method": {"name": "r²SCAN", "program": "The DFT code and BoltzTraP2 26.3.1", "known_error": "In our tests on 28 metals, its plasma frequencies missed the measured ones by 13% in the median and were mostly too high, most of all in the magnets Fe and FeSn, at 1.7 and 2.6 times the measured."}, "notes": ["BoltzTraP2 interpolated the bands from 629 irreducible k-points. The sums over the Fermi surface are at 300 K, without spin–orbit coupling. The plasma frequency is Drude's, unscreened. All electrons are taken to have one mean free path λ, which isn't calculated. Correlations that make electrons heavier are left out."], "structure": {"cell": {"a": 7.14, "c": 3.914}, "sites": [["La", "1a", 0, 0, 0], ["Ir", "3j", 0.5296, 0.4704, 0], ["Ir", "3k", 0.2038, 0.7962, 0.5], ["Ge", "3k", 0.803, 0.197, 0.5], ["Si", "1c", "1/3", "2/3", 0]], "relaxed_in": "r²SCAN", "starting_structure": "a calculated one from the Open Quantum Materials Database"}, "values": {"plasma_frequency_eV": 2.72, "rms_fermi_velocity_1e5_m_per_s": 3.52, "resistivity_times_mean_free_path_1e-16_ohm_m2": 26.9, "lowest_plasma_frequency_eV": 2.49, "highest_plasma_frequency_eV": 3.11, "resistivity_times_mean_free_path_along_best_axis_1e-16_ohm_m2": 23.9, "resistivity_times_mean_free_path_along_worst_axis_1e-16_ohm_m2": 28.7}, "ground_state": {"method": "r²SCAN", "program": "dft", "energy_above_hull_meV_per_atom": 0, "magnetic_order": "none"}, "notes_on_the_results": {"notes": ["The plasma frequency is 2.49 eV in the ab plane and 3.11 along c, with a root mean square of 2.72. On their own k-mesh, these sums have 0.36 states per eV and atom at the Fermi level.", "The resistivity times λ is 28.7 × 10⁻¹⁶ Ω m² in the ab plane and 23.9 along c, with a harmonic mean of 26.9."]}, "run_times": {"this_property": ["r²SCAN single point with band energies (11 atoms, 360 k-points, bands at 56 k-points): 29 s on 4 vCPUs (AMD EPYC).", "r²SCAN single point with band energies, 6 runs (11 atoms, 360 k-points): from 13 s (bands at 108 k-points) to 31 s (bands at 320 k-points) on 16 vCPUs (AMD EPYC), summing to 2.6 min.", "BoltzTraP2, band interpolation and Boltzmann transport, 4 runs (11 atoms, 6 bands): from 4 s (108 irreducible k-points) to 7 s (629 irreducible k-points) on 4 vCPUs (AMD EPYC), summing to 20 s.", "Together these used 45 vCPU-minutes."]}}